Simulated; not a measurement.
{"formula": "CuAsP", "space_group": "P2_1/c", "property": "quasiparticle band gap", "method": {"name": "G₀W₀ from r²SCAN with the DFT code's correction for the incomplete basis, without phonons or spin–orbit coupling, but for the values that name the coupling", "program": "The DFT code, with the basis correction from", "known_error": "In our tests on 40 compounds of Cu, G₀W₀ from r²SCAN with the basis correction and the self-energy's diagonal alone missed 26 measured band gaps by 0.3 eV on average (by 14% in the median) and by 0.8 at worst, and was too wide in 6 and too narrow in 20. It lay from 0.19 eV below to 0.78 eV above the 14 measured optical gaps, which excitons can lower, and differed from them by 7% in the median. Spin–orbit coupling was included in those tests."}, "notes": ["For the gap with spin–orbit coupling, each band edge is moved as the coupling moves it in r²SCAN.", "Coordinates of k are in the reciprocal axes of the conventional cell."], "structure": {"cell": {"a": 5.929, "b": 4.973, "c": 7.771, "beta": 111.3}, "sites": [["Cu", "4e", 0.1603, 0.0477, 0.4378], ["As", "4e", 0.2349, 0.7148, 0.7024], ["P", "4e", 0.4106, 0.1173, 0.0777]], "relaxed_in": "r²SCAN", "starting_structure": "a calculated one, made by putting other elements into a structure from the Materials Project or the Crystallography Open Database and relaxing it with the learned potential PET-OMat"}, "values": {"band_gap_eV": 1.19, "gap_type": "indirect", "valence_top_at": "near k = (0.03, 0.31, −0.03)", "conduction_bottom_at": "near k = (0.04, 0, 0.21)", "least_direct_gap_eV": 1.33, "least_direct_gap_at": "near k = (0.01, 0, 0.21)", "numerical_error_eV": 0.25, "quasiparticle_weight_at_valence_top": 0.75, "quasiparticle_weight_at_conduction_bottom": 0.76, "gap_between_the_same_states_in_r²SCAN_eV": 0.79, "gap_between_the_same_states_with_bare_exchange_eV": 6.3, "band_gap_with_spin_orbit_eV": 1.17, "valence_top_with_spin_orbit_at": "near k = (0.12, 0.35, −0.02)", "least_direct_gap_with_spin_orbit_eV": 1.33}, "ground_state": {"method": "r²SCAN", "program": "dft", "energy_above_hull_meV_per_atom": 23, "band_gap_eV": 0.79, "magnetic_order": "none"}, "notes_on_the_results": {"notes": ["On 36 k-points, with the screening and the empty bands cut off at 100 eV, G₀W₀'s gap is an unconverged 1.03 eV between the final edge states. Extrapolating the mesh, from 16 and 36 points, changes that by +0.01 eV. The DFT code's own correction for the incomplete basis, taken from two further runs on that finer mesh, one without it and one with it and with the program's own choice of bands and screening cutoff, changes it by +0.15 eV. An edge lies between the mesh's points, where the correction is interpolated. The numerical error is about ±0.25 eV, mostly from the basis. The basis's share of that error isn't measured for this crystal, but is taken as 40% of the correction, and at least 0.25 eV.", "The compact d levels of Cu converge very slowly with the basis in GW, so where they form a band edge, the gap rests on the DFT code's correction for that basis, and may be off by a few tenths of an eV.", "Spin–orbit coupling changes r²SCAN's gap by under 0.02 eV.", "As is usual, this G₀W₀ takes only the self-energy's diagonal, and linearises the quasiparticle equation. The weights Z are from the runs without the basis correction.", "The DFT code gives the quasiparticle levels and their correction for the basis, and our own scripts extrapolate them in k-points and interpolate them onto a denser mesh of k-points."]}, "run_times": {"this_property": ["G₀W₀@r²SCAN quasiparticle energies with their ground state (12 atoms, 16 k-points, 563 bands, 100 eV screening cutoff): 55 s on 4 vCPUs (Intel Xeon).", "G₀W₀@r²SCAN quasiparticle energies with their ground state (12 atoms, 36 k-points, 563 bands, 100 eV screening cutoff): 50 s on 16 vCPUs (Intel Xeon).", "r²SCAN single point with band energies, 2 runs (12 atoms, 120 k-points): 19 s (bands at 4 k-points) and 21 s (bands at 15 k-points) on 4 vCPUs (Intel Xeon).", "G₀W₀@r²SCAN quasiparticle energies without the basis correction, with their ground state (12 atoms, 36 k-points, 563 bands, 100 eV screening cutoff): 86 s on 4 vCPUs (Intel Xeon).", "G₀W₀@r²SCAN quasiparticle energies with the basis correction, with their ground state (12 atoms, 36 k-points, 378 bands, 101 eV screening cutoff): 85 s on 4 vCPUs (Intel Xeon).", "r²SCAN+SOC single point with band energies (12 atoms, 72 k-points, with a search for the band edges over many further k-points): 27 s on 16 vCPUs (Intel Xeon).", "Together these used 38 vCPU-minutes."]}}